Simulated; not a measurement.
{"material": "amorphous Ta₀.₇Ho₀.₃O₂.₂ on GaN", "family": "amorphous insulators on GaN and silicon carbide", "design": {"channel": "GaN", "host": "Ta", "guest": "Ho", "share": 0.3, "nitrogen": 0}, "what": "one periodic stack of amorphous Ta₀.₇Ho₀.₃O₂.₂ and GaN(0001), with two interfaces", "formula": "Ga120Ho9Ta21H18N120O75", "method": "Quenched from the melt with the learned potential PET-MAD, and partly relaxed in r²SCAN (our DFT code) with the channel's inner planes held. The barriers use this stack's line-up, HSE06 edges for the channel, and dielectric-dependent PBE0 edges for the vibrating glass. The channel is two mirrored halves, whose backs are capped with hydrogen and face each other across a gap.", "check_against_measurements": {"summary": "Barriers for holes were compared with 18 photoemission values from three groups, mostly of simple oxides on GaN. A change of insulator within one group's values was 0.63 eV off, against 1.03 eV for predicting no change, but among the metal oxides alone it was hardly better than predicting no change. Barriers for electrons failed the same check (1.6 eV off, no better than no change), and oxynitrides, the interface's own dipole and the other properties are unchecked.", "properties": {"barrier for holes": {"bar": "missed, with an error in a change of 0.63 eV, where 0.5 was allowed and predicting no change gives 1.03", "least_change_taken_as_resolved": "0.65 eV"}}, "failed": {"barrier for electrons": "an error in a change of 1.63 eV, against a bar of 0.50 and 1.60 for predicting no change"}}, "known_limit": "Against 12 measured cases on GaN and SiC, ten of this method's conduction edges were within about 0.8 eV, as often high as low. MgO's was about 3 eV too low, and that of an oxide of Al and Ti 1.5 eV too high. So a change in the barrier for electrons between insulators was no better than predicting none. Where our DFT code holds a lanthanide's 4f shell in the core, it uses pslibrary's PAW files with an added f projector. That projector was set by agreement with VASP, so a repeat in VASP isn't wholly independent.", "caveats": ["The learned potential treated Ho as Y. DFT has Ho with its 4f shell in the core, so the edges leave out any 4f levels.", "By our own rule, a cell is partly crystallised if its cations' strongest Bragg peak is over half a perfect crystal's. Glassy ones have 0.15 to 0.4 of it, and some lie between.", "The hybrid's gaps of these glasses can miss those of real films by about 2 eV either way. Silica's is 9.9 eV against a measured 8.9 (Afanas'ev and Stesmans, 2000), and MgO's barriers on GaN are 2.3 eV for holes and 0.1 for electrons, against a measured 1.2 and 2.8 (Supardan and colleagues, 2019)."], "against_photoemission": "This very pair wasn't compared. In the check's Ta₂O₅ on GaN, the insulator's conduction edge over the channel's valence edge is 0.78 eV above one group's measured value, and the barrier for holes is 0.44 eV above one group's measured value. This design may miss by another amount.", "quench_ps": 13.8, "partly_crystallised": false, "strongest_bragg_peak_of_the_cations": 0.339, "barriers_ev": {"electrons": 1.712, "holes": 0.901}, "r2scan_gap_at_one_k_point_ev": 2.221, "largest_force_left_ev_angstrom": 0.087, "structure_from_learned_potential": {"lattice_angstrom": [[9.567, 5.524, 0.0], [-9.567, 5.524, 0.0], [0.0, 0.0, 45.506]], "sites_fractional": [["Ga", 0.003, 0.5, 0.6151], ["Ga", 0.1613, 0.826, 0.6155], ["Ga", 0.0001, 0.999, 0.6154], ["Ga", 0.1653, 0.3316, 0.6163], ["Ga", 0.3352, 0.6651, 0.6172], ["Ga", 0.331, 0.1648, 0.6162], ["Ga", 0.5042, 0.5016, 0.6163], ["Ga", 0.6681, 0.8364, 0.6152], ["Ga", 0.4964, 0.995, 0.6181], ["Ga", 0.6616, 0.3275, 0.6164], ["Ga", 0.8353, 0.6648, 0.6162], ["Ga", 0.8314, 0.1647, 0.6176], ["N", 0.1708, 0.6665, 0.6016], ["N", 0.3298, 0.9958, 0.6027], ["N", 0.1662, 0.1664, 0.6023], ["N", 0.3353, 0.4983, 0.6027], ["N", 0.4981, 0.8318, 0.6025], ["N", 0.4974, 0.3316, 0.6024], ["N", 0.6708, 0.669, 0.6022], ["N", 0.8349, 0.002, 0.6015], ["N", 0.6628, 0.162, 0.6035], ["N", 0.8317, 0.4953, 0.6026], ["N", 0.9984, 0.8307, 0.6021], ["N", 0.9977, 0.3304, 0.6025], ["Ga", 0.1679, 0.667, 0.5591], ["Ga", 0.3332, 0.9994, 0.5599], ["Ga", 0.1668, 0.1668, 0.5595], ["Ga", 0.3337, 0.5, 0.5597], ["Ga", 0.4992, 0.8332, 0.5597], ["Ga", 0.4995, 0.3331, 0.5595], ["Ga", 0.6675, 0.6672, 0.5594], ["Ga", 0.8335, 0.0006, 0.5593], ["Ga", 0.6661, 0.1656, 0.5601], ["Ga", 0.833, 0.4992, 0.5596], ["Ga", 0.9997, 0.8329, 0.5592], ["Ga", 0.9993, 0.3323, 0.5596], ["N", 0.0, 0.5, 0.5454], ["N", 0.1667, 0.8333, 0.5454], ["N", 0.0, 0.0, 0.5454], ["N", 0.1667, 0.3333, 0.5454], ["N", 0.3333, 0.6667, 0.5454], ["N", 0.3333, 0.1667, 0.5454], ["N", 0.5, 0.5, 0.5454], ["N", 0.6667, 0.8333, 0.5454], ["N", 0.5, 0.0, 0.5454], ["N", 0.6667, 0.3333, 0.5454], ["N", 0.8333, 0.6667, 0.5454], ["N", 0.8333, 0.1667, 0.5454], ["Ga", 0.0, 0.5, 0.5024], ["Ga", 0.1667, 0.8333, 0.5024], ["Ga", 0.0, 0.0, 0.5024], ["Ga", 0.1667, 0.3333, 0.5024], ["Ga", 0.3333, 0.6667, 0.5024], ["Ga", 0.3333, 0.1667, 0.5024], ["Ga", 0.5, 0.5, 0.5024], ["Ga", 0.6667, 0.8333, 0.5024], ["Ga", 0.5, 0.0, 0.5024], ["Ga", 0.6667, 0.3333, 0.5024], ["Ga", 0.8333, 0.6667, 0.5024], ["Ga", 0.8333, 0.1667, 0.5024], ["N", 0.1667, 0.6667, 0.4884], ["N", 0.3333, 1.0, 0.4884], ["N", 0.1667, 0.1667, 0.4884], ["N", 0.3333, 0.5, 0.4884], ["N", 0.5, 0.8333, 0.4884], ["N", 0.5, 0.3333, 0.4884], ["N", 0.6667, 0.6667, 0.4884], ["N", 0.8333, 1.0, 0.4884], ["N", 0.6667, 0.1667, 0.4884], ["N", 0.8333, 0.5, 0.4884], ["N", 0.0, 0.8333, 0.4884], ["N", 1.0, 0.3333, 0.4884], ["Ga", 0.1667, 0.6667, 0.4453], ["Ga", 0.3333, 1.0, 0.4453], ["Ga", 0.1667, 0.1667, 0.4453], ["Ga", 0.3333, 0.5, 0.4453], ["Ga", 0.5, 0.8333, 0.4453], ["Ga", 0.5, 0.3333, 0.4453], ["Ga", 0.6667, 0.6667, 0.4453], ["Ga", 0.8333, 1.0, 0.4453], ["Ga", 0.6667, 0.1667, 0.4453], ["Ga", 0.8333, 0.5, 0.4453], ["Ga", 0.0, 0.8333, 0.4453], ["Ga", 1.0, 0.3333, 0.4453], ["N", 0.0, 0.5, 0.4313], ["N", 0.1667, 0.8333, 0.4313], ["N", 0.0, 0.0, 0.4313], ["N", 0.1667, 0.3333, 0.4313], ["N", 0.3333, 0.6667, 0.4313], ["N", 0.3333, 0.1667, 0.4313], ["N", 0.5, 0.5, 0.4313], ["N", 0.6667, 0.8333, 0.4313], ["N", 0.5, 0.0, 0.4313], ["N", 0.6667, 0.3333, 0.4313], ["N", 0.8333, 0.6667, 0.4313], ["N", 0.8333, 0.1667, 0.4313], ["Ga", 0.0, 0.5, 0.3883], ["Ga", 0.1667, 0.8333, 0.3883], ["Ga", 0.0, 0.0, 0.3883], ["Ga", 0.1667, 0.3333, 0.3883], ["Ga", 0.3333, 0.6667, 0.3883], ["Ga", 0.3333, 0.1667, 0.3883], ["Ga", 0.5, 0.5, 0.3883], ["Ga", 0.6667, 0.8333, 0.3883], ["Ga", 0.5, 0.0, 0.3883], ["Ga", 0.6667, 0.3333, 0.3883], ["Ga", 0.8333, 0.6667, 0.3883], ["Ga", 0.8333, 0.1667, 0.3883], ["N", 0.1667, 0.6667, 0.3742], ["N", 0.3333, 1.0, 0.3742], ["N", 0.1667, 0.1667, 0.3742], ["N", 0.3333, 0.5, 0.3742], ["N", 0.5, 0.8333, 0.3742], ["N", 0.5, 0.3333, 0.3742], ["N", 0.6667, 0.6667, 0.3742], ["N", 0.8333, 1.0, 0.3742], ["N", 0.6667, 0.1667, 0.3742], ["N", 0.8333, 0.5, 0.3742], ["N", 0.0, 0.8333, 0.3742], ["N", 1.0, 0.3333, 0.3742], ["H", 0.3333, 1.0, 0.3518], ["H", 0.1667, 0.1667, 0.3518], ["H", 0.3333, 0.5, 0.3518], ["H", 0.5, 0.8333, 0.3518], ["H", 0.6667, 0.6667, 0.3518], ["H", 0.6667, 0.1667, 0.3518], ["H", 0.8333, 0.5, 0.3518], ["H", 0.0, 0.8333, 0.3518], ["H", 1.0, 0.3333, 0.3518], ["Ga", 0.0009, 0.4993, 0.9986], ["Ga", 0.1678, 0.8329, 0.0011], ["Ga", 0.0068, 0.0023, 0.9988], ["Ga", 0.1713, 0.3344, 0.9995], ["Ga", 0.3348, 0.6722, 0.9996], ["Ga", 0.3354, 0.1696, 0.9984], ["Ga", 0.5036, 0.5057, 0.9997], ["Ga", 0.6653, 0.8341, 0.9987], ["Ga", 0.5063, 0.0033, 0.0007], ["Ga", 0.67, 0.3403, 0.0073], ["Ga", 0.8369, 0.6747, 0.9993], ["Ga", 0.8375, 0.1707, 0.0061], ["N", 0.1656, 0.6646, 0.0142], ["N", 0.338, 0.0038, 0.0129], ["N", 0.1695, 0.1681, 0.0141], ["N", 0.3357, 0.5046, 0.0135], ["N", 0.5016, 0.8352, 0.0152], ["N", 0.5016, 0.3367, 0.0146], ["N", 0.6696, 0.6704, 0.0141], ["N", 0.8359, 0.0014, 0.0126], ["N", 0.6719, 0.1739, 0.0153], ["N", 0.8371, 0.5071, 0.0138], ["N", 0.0021, 0.8363, 0.0151], ["N", 0.0053, 0.3341, 0.015], ["Ga", 0.1671, 0.6665, 0.0568], ["Ga", 0.3336, 0.0007, 0.0564], ["Ga", 0.1667, 0.1667, 0.0567], ["Ga", 0.3337, 0.5011, 0.0565], ["Ga", 0.5, 0.8324, 0.0571], ["Ga", 0.4982, 0.3336, 0.0577], ["Ga", 0.6671, 0.6669, 0.0567], ["Ga", 0.8337, 0.998, 0.0569], ["Ga", 0.6662, 0.166, 0.0588], ["Ga", 0.8362, 0.5034, 0.0575], ["Ga", 0.0002, 0.8337, 0.0571], ["Ga", 0.0025, 0.335, 0.0577], ["N", 0.0, 0.5, 0.0711], ["N", 0.1667, 0.8333, 0.0711], ["N", 0.0, 0.0, 0.0711], ["N", 0.1667, 0.3333, 0.0711], ["N", 0.3333, 0.6667, 0.0711], ["N", 0.3333, 0.1667, 0.0711], ["N", 0.5, 0.5, 0.0711], ["N", 0.6667, 0.8333, 0.0711], ["N", 0.5, 0.0, 0.0711], ["N", 0.6667, 0.3333, 0.0711], ["N", 0.8333, 0.6667, 0.0711], ["N", 0.8333, 0.1667, 0.0711], ["Ga", 0.0, 0.5, 0.1141], ["Ga", 0.1667, 0.8333, 0.1141], ["Ga", 0.0, 0.0, 0.1141], ["Ga", 0.1667, 0.3333, 0.1141], ["Ga", 0.3333, 0.6667, 0.1141], ["Ga", 0.3333, 0.1667, 0.1141], ["Ga", 0.5, 0.5, 0.1141], ["Ga", 0.6667, 0.8333, 0.1141], ["Ga", 0.5, 0.0, 0.1141], ["Ga", 0.6667, 0.3333, 0.1141], ["Ga", 0.8333, 0.6667, 0.1141], ["Ga", 0.8333, 0.1667, 0.1141], ["N", 0.1667, 0.6667, 0.1282], ["N", 0.3333, 1.0, 0.1282], ["N", 0.1667, 0.1667, 0.1282], ["N", 0.3333, 0.5, 0.1282], ["N", 0.5, 0.8333, 0.1282], ["N", 0.5, 0.3333, 0.1282], ["N", 0.6667, 0.6667, 0.1282], ["N", 0.8333, 1.0, 0.1282], ["N", 0.6667, 0.1667, 0.1282], ["N", 0.8333, 0.5, 0.1282], ["N", 0.0, 0.8333, 0.1282], ["N", 1.0, 0.3333, 0.1282], ["Ga", 0.1667, 0.6667, 0.1712], ["Ga", 0.3333, 1.0, 0.1712], ["Ga", 0.1667, 0.1667, 0.1712], ["Ga", 0.3333, 0.5, 0.1712], ["Ga", 0.5, 0.8333, 0.1712], ["Ga", 0.5, 0.3333, 0.1712], ["Ga", 0.6667, 0.6667, 0.1712], ["Ga", 0.8333, 1.0, 0.1712], ["Ga", 0.6667, 0.1667, 0.1712], ["Ga", 0.8333, 0.5, 0.1712], ["Ga", 0.0, 0.8333, 0.1712], ["Ga", 1.0, 0.3333, 0.1712], ["N", 0.0, 0.5, 0.1853], ["N", 0.1667, 0.8333, 0.1853], ["N", 0.0, 0.0, 0.1853], ["N", 0.1667, 0.3333, 0.1853], ["N", 0.3333, 0.6667, 0.1853], ["N", 0.3333, 0.1667, 0.1853], ["N", 0.5, 0.5, 0.1853], ["N", 0.6667, 0.8333, 0.1853], ["N", 0.5, 0.0, 0.1853], ["N", 0.6667, 0.3333, 0.1853], ["N", 0.8333, 0.6667, 0.1853], ["N", 0.8333, 0.1667, 0.1853], ["Ga", 0.0, 0.5, 0.2283], ["Ga", 0.1667, 0.8333, 0.2283], ["Ga", 0.0, 0.0, 0.2283], ["Ga", 0.1667, 0.3333, 0.2283], ["Ga", 0.3333, 0.6667, 0.2283], ["Ga", 0.3333, 0.1667, 0.2283], ["Ga", 0.5, 0.5, 0.2283], ["Ga", 0.6667, 0.8333, 0.2283], ["Ga", 0.5, 0.0, 0.2283], ["Ga", 0.6667, 0.3333, 0.2283], ["Ga", 0.8333, 0.6667, 0.2283], ["Ga", 0.8333, 0.1667, 0.2283], ["N", 0.1667, 0.6667, 0.2424], ["N", 0.3333, 1.0, 0.2424], ["N", 0.1667, 0.1667, 0.2424], ["N", 0.3333, 0.5, 0.2424], ["N", 0.5, 0.8333, 0.2424], ["N", 0.5, 0.3333, 0.2424], ["N", 0.6667, 0.6667, 0.2424], ["N", 0.8333, 1.0, 0.2424], ["N", 0.6667, 0.1667, 0.2424], ["N", 0.8333, 0.5, 0.2424], ["N", 0.0, 0.8333, 0.2424], ["N", 1.0, 0.3333, 0.2424], ["H", 0.3333, 1.0, 0.2648], ["H", 0.1667, 0.1667, 0.2648], ["H", 0.3333, 0.5, 0.2648], ["H", 0.5, 0.8333, 0.2648], ["H", 0.6667, 0.6667, 0.2648], ["H", 0.6667, 0.1667, 0.2648], ["H", 0.8333, 0.5, 0.2648], ["H", 0.0, 0.8333, 0.2648], ["H", 1.0, 0.3333, 0.2648], ["O", 0.045, 0.5319, 0.6541], ["Ta", 0.4971, 0.1392, 0.7789], ["Ta", 0.5306, 0.4369, 0.8636], ["O", 0.7027, 0.4548, 0.8527], ["Ta", 0.5781, 0.9278, 0.746], ["O", 0.8243, 0.15, 0.6581], ["O", 0.2654, 0.5942, 0.8288], ["O", 0.1989, 0.7038, 0.705], ["O", 0.464, 0.0157, 0.8212], ["Ta", 0.1076, 0.7429, 0.8836], ["O", 0.2855, 0.9894, 0.7128], ["O", 0.8412, 0.6975, 0.959], ["O", 0.417, 0.9524, 0.7574], ["O", 0.0335, 0.2911, 0.8925], ["O", 0.7841, 0.8357, 0.8263], ["Ta", 0.0142, 0.8348, 0.9377], ["O", 0.5213, 0.437, 0.9054], ["Ta", 0.3025, 0.9798, 0.6737], ["O", 0.8886, 0.2791, 0.7518], ["O", 0.0555, 0.9267, 0.7575], ["O", 0.165, 0.346, 0.6566], ["Ta", 0.6914, 0.4935, 0.6774], ["O", 0.524, 0.2687, 0.751], ["Ta", 0.8545, 0.1512, 0.7792], ["O", 0.4588, 0.9772, 0.6583], ["O", 0.1733, 0.6164, 0.8932], ["O", 0.1665, 0.9089, 0.9039], ["O", 0.9769, 0.754, 0.8558], ["O", 0.2462, 0.2186, 0.7347], ["Ho", 0.4497, 0.0597, 0.871], ["O", 0.9361, 0.1274, 0.7071], ["Ta", 0.0819, 0.5599, 0.7984], ["O", 0.135, 0.4279, 0.7889], ["O", 0.0217, 0.9846, 0.9592], ["O", 0.305, 0.0905, 0.7882], ["O", 0.5691, 0.0173, 0.9634], ["Ho", 0.3706, 0.6386, 0.8775], ["O", 0.7697, 0.8389, 0.7032], ["O", 0.3402, 0.4912, 0.7065], ["O", 0.223, 0.7576, 0.7949], ["O", 0.5402, 0.7616, 0.9088], ["Ta", 0.3482, 0.3548, 0.9352], ["Ho", 0.8353, 0.2587, 0.7044], ["O", 0.9899, 0.0257, 0.8674], ["Ta", 0.8579, 0.8219, 0.8654], ["O", 0.6503, 0.0936, 0.7763], ["Ta", 0.269, 0.4195, 0.817], ["Ta", 0.4938, 0.8548, 0.9389], ["O", 0.6503, 0.0449, 0.7145], ["O", 0.3141, 0.1366, 0.6563], ["O", 0.3528, 0.2168, 0.96], ["O", 0.5184, 0.7933, 0.8427], ["Ta", 0.388, 0.8239, 0.8203], ["O", 0.6708, 0.8593, 0.6549], ["Ta", 0.0192, 0.6245, 0.6889], ["Ho", 0.5441, 0.6921, 0.6871], ["O", 0.9882, 0.9949, 0.6557], ["Ta", 0.8505, 0.0011, 0.6775], ["O", 0.8487, 0.6387, 0.6577], ["Ho", 0.8329, 0.7841, 0.742], ["Ho", 0.4417, 0.4165, 0.7422], ["O", 0.2399, 0.2143, 0.905], ["Ta", 0.1693, 0.1175, 0.7674], ["O", 0.3317, 0.3544, 0.7859], ["O", 0.1898, 0.3423, 0.9593], ["O", 0.0461, 0.4509, 0.7043], ["O", 0.5065, 0.5027, 0.9595], ["O", 0.1292, 0.2512, 0.8321], ["O", 0.6425, 0.8178, 0.9592], ["O", 0.9723, 0.6577, 0.9123], ["O", 0.6254, 0.5452, 0.7118], ["O", 0.501, 0.7535, 0.7293], ["Ta", 0.7593, 0.3256, 0.8352], ["O", 0.759, 0.9512, 0.763], ["O", 0.6756, 0.6648, 0.8736], ["O", 0.318, 0.4958, 0.9165], ["O", 0.8472, 0.2275, 0.8159], ["O", 0.3223, 0.4178, 0.8615], ["O", 0.5549, 0.5287, 0.6558], ["O", 0.3456, 0.6459, 0.658], ["O", 0.3385, 0.7124, 0.9595], ["Ta", 0.1253, 0.2164, 0.8745], ["O", 0.1422, 0.8169, 0.6576], ["O", 0.4341, 0.2465, 0.8596], ["O", 0.1386, 0.8139, 0.9617], ["O", 0.0084, 0.5917, 0.766], ["O", 0.9503, 0.4961, 0.8291], ["O", 0.971, 0.4449, 0.9615], ["O", 0.653, 0.6571, 0.774], ["O", 0.6752, 0.1989, 0.8649], ["O", 0.6387, 0.3266, 0.6571], ["O", 0.4441, 0.9378, 0.9091], ["Ho", 0.6599, 0.6675, 0.9267], ["O", 0.2865, 0.826, 0.8564], ["O", 0.8264, 0.464, 0.6996], ["Ta", 0.2067, 0.4917, 0.6819], ["Ta", 0.6106, 0.7233, 0.8078], ["O", 0.9768, 0.7327, 0.7153], ["O", 0.5009, 0.5434, 0.8255], ["O", 0.8713, 0.8361, 0.9078], ["Ho", 0.1783, 0.8138, 0.7455], ["Ho", 0.1073, 0.4559, 0.9283], ["O", 0.0217, 0.1378, 0.782], ["O", 0.6261, 0.284, 0.8063], ["O", 0.4988, 0.7906, 0.7885]]}, "structure_after_r2scan": {"lattice_angstrom": [[9.567, 5.524, 0.0], [-9.567, 5.524, 0.0], [0.0, 0.0, 45.506]], "sites_fractional": [["Ga", 0.0017, 0.4994, 0.6152], ["Ga", 0.1604, 0.8251, 0.6156], ["Ga", 0.9985, 0.9976, 0.6155], ["Ga", 0.1644, 0.3316, 0.6165], ["Ga", 0.3345, 0.6644, 0.6177], ["Ga", 0.3297, 0.1646, 0.6163], ["Ga", 0.5027, 0.5004, 0.6162], ["Ga", 0.6662, 0.8348, 0.6154], ["Ga", 0.4952, 0.9945, 0.618], ["Ga", 0.6603, 0.3265, 0.6161], ["Ga", 0.8336, 0.6633, 0.6167], ["Ga", 0.83, 0.1632, 0.6178], ["N", 0.1702, 0.6657, 0.6017], ["N", 0.3286, 0.9957, 0.6026], ["N", 0.1645, 0.1658, 0.6025], ["N", 0.3343, 0.4981, 0.6028], ["N", 0.4969, 0.831, 0.6026], ["N", 0.4961, 0.3307, 0.6022], ["N", 0.67, 0.668, 0.6024], ["N", 0.8333, 0.0006, 0.6017], ["N", 0.6622, 0.1612, 0.6034], ["N", 0.8306, 0.4949, 0.6026], ["N", 0.997, 0.8291, 0.6023], ["N", 0.9964, 0.3298, 0.6026], ["Ga", 0.1681, 0.6671, 0.5593], ["Ga", 0.333, 0.9994, 0.5598], ["Ga", 0.1666, 0.1669, 0.5596], ["Ga", 0.3336, 0.5001, 0.5599], ["Ga", 0.4991, 0.8331, 0.5598], ["Ga", 0.4992, 0.333, 0.5595], ["Ga", 0.6675, 0.6672, 0.5596], ["Ga", 0.8333, 0.0005, 0.5594], ["Ga", 0.666, 0.1655, 0.5601], ["Ga", 0.8329, 0.4993, 0.5596], ["Ga", 0.9994, 0.8327, 0.5594], ["Ga", 0.9992, 0.3323, 0.5598], ["N", 0.0, 0.5, 0.5454], ["N", 0.1667, 0.8333, 0.5454], ["N", 0.0, 0.0, 0.5454], ["N", 0.1667, 0.3333, 0.5454], ["N", 0.3333, 0.6667, 0.5454], ["N", 0.3333, 0.1667, 0.5454], ["N", 0.5, 0.5, 0.5454], ["N", 0.6667, 0.8333, 0.5454], ["N", 0.5, 0.0, 0.5454], ["N", 0.6667, 0.3333, 0.5454], ["N", 0.8333, 0.6667, 0.5454], ["N", 0.8333, 0.1667, 0.5454], ["Ga", 0.0, 0.5, 0.5024], ["Ga", 0.1667, 0.8333, 0.5024], ["Ga", 0.0, 0.0, 0.5024], ["Ga", 0.1667, 0.3333, 0.5024], ["Ga", 0.3333, 0.6667, 0.5024], ["Ga", 0.3333, 0.1667, 0.5024], ["Ga", 0.5, 0.5, 0.5024], ["Ga", 0.6667, 0.8333, 0.5024], ["Ga", 0.5, 0.0, 0.5024], ["Ga", 0.6667, 0.3333, 0.5024], ["Ga", 0.8333, 0.6667, 0.5024], ["Ga", 0.8333, 0.1667, 0.5024], ["N", 0.1667, 0.6667, 0.4884], ["N", 0.3333, 1.0, 0.4884], ["N", 0.1667, 0.1667, 0.4884], ["N", 0.3333, 0.5, 0.4884], ["N", 0.5, 0.8333, 0.4884], ["N", 0.5, 0.3333, 0.4884], ["N", 0.6667, 0.6667, 0.4884], ["N", 0.8333, 1.0, 0.4884], ["N", 0.6667, 0.1667, 0.4884], ["N", 0.8333, 0.5, 0.4884], ["N", 0.0, 0.8333, 0.4884], ["N", 1.0, 0.3333, 0.4884], ["Ga", 0.1667, 0.6667, 0.4453], ["Ga", 0.3333, 1.0, 0.4453], ["Ga", 0.1667, 0.1667, 0.4453], ["Ga", 0.3333, 0.5, 0.4453], ["Ga", 0.5, 0.8333, 0.4453], ["Ga", 0.5, 0.3333, 0.4453], ["Ga", 0.6667, 0.6667, 0.4453], ["Ga", 0.8333, 1.0, 0.4453], ["Ga", 0.6667, 0.1667, 0.4453], ["Ga", 0.8333, 0.5, 0.4453], ["Ga", 0.0, 0.8333, 0.4453], ["Ga", 1.0, 0.3333, 0.4453], ["N", 0.0, 0.5, 0.4313], ["N", 0.1667, 0.8333, 0.4313], ["N", 0.0, 0.0, 0.4313], ["N", 0.1667, 0.3333, 0.4313], ["N", 0.3333, 0.6667, 0.4313], ["N", 0.3333, 0.1667, 0.4313], ["N", 0.5, 0.5, 0.4313], ["N", 0.6667, 0.8333, 0.4313], ["N", 0.5, 0.0, 0.4313], ["N", 0.6667, 0.3333, 0.4313], ["N", 0.8333, 0.6667, 0.4313], ["N", 0.8333, 0.1667, 0.4313], ["Ga", 0.0, 0.5, 0.3883], ["Ga", 0.1667, 0.8333, 0.3883], ["Ga", 0.0, 0.0, 0.3883], ["Ga", 0.1667, 0.3333, 0.3883], ["Ga", 0.3333, 0.6667, 0.3883], ["Ga", 0.3333, 0.1667, 0.3883], ["Ga", 0.5, 0.5, 0.3883], ["Ga", 0.6667, 0.8333, 0.3883], ["Ga", 0.5, 0.0, 0.3883], ["Ga", 0.6667, 0.3333, 0.3883], ["Ga", 0.8333, 0.6667, 0.3883], ["Ga", 0.8333, 0.1667, 0.3883], ["N", 0.1667, 0.6667, 0.3742], ["N", 0.3333, 1.0, 0.3742], ["N", 0.1667, 0.1667, 0.3742], ["N", 0.3333, 0.5, 0.3742], ["N", 0.5, 0.8333, 0.3742], ["N", 0.5, 0.3333, 0.3742], ["N", 0.6667, 0.6667, 0.3742], ["N", 0.8333, 1.0, 0.3742], ["N", 0.6667, 0.1667, 0.3742], ["N", 0.8333, 0.5, 0.3742], ["N", 0.0, 0.8333, 0.3742], ["N", 1.0, 0.3333, 0.3742], ["H", 0.3333, 1.0, 0.3518], ["H", 0.1667, 0.1667, 0.3518], ["H", 0.3333, 0.5, 0.3518], ["H", 0.5, 0.8333, 0.3518], ["H", 0.6667, 0.6667, 0.3518], ["H", 0.6667, 0.1667, 0.3518], ["H", 0.8333, 0.5, 0.3518], ["H", 0.0, 0.8333, 0.3518], ["H", 1.0, 0.3333, 0.3518], ["Ga", 0.9993, 0.4979, 0.9985], ["Ga", 0.1655, 0.8313, 0.0007], ["Ga", 0.0051, 0.0011, 0.9986], ["Ga", 0.1696, 0.3337, 0.9993], ["Ga", 0.3336, 0.6717, 0.9994], ["Ga", 0.3342, 0.1694, 0.9981], ["Ga", 0.5018, 0.5047, 0.9993], ["Ga", 0.6639, 0.8335, 0.9983], ["Ga", 0.5051, 0.0023, 0.0004], ["Ga", 0.6695, 0.3395, 0.0065], ["Ga", 0.8348, 0.6734, 0.999], ["Ga", 0.8368, 0.1713, 0.005], ["N", 0.1646, 0.6639, 0.0141], ["N", 0.3364, 0.0029, 0.0126], ["N", 0.1684, 0.1673, 0.0139], ["N", 0.3345, 0.504, 0.0134], ["N", 0.5007, 0.8347, 0.015], ["N", 0.5011, 0.3363, 0.0143], ["N", 0.6678, 0.6698, 0.0139], ["N", 0.8346, 0.0014, 0.0123], ["N", 0.6706, 0.1729, 0.0151], ["N", 0.836, 0.5064, 0.0138], ["N", 0.0004, 0.8352, 0.015], ["N", 0.0045, 0.3334, 0.0151], ["Ga", 0.1669, 0.6663, 0.0567], ["Ga", 0.3332, 0.0005, 0.0562], ["Ga", 0.1665, 0.1666, 0.0564], ["Ga", 0.3334, 0.5011, 0.0563], ["Ga", 0.4998, 0.8324, 0.057], ["Ga", 0.4982, 0.3337, 0.0574], ["Ga", 0.6669, 0.667, 0.0564], ["Ga", 0.8336, 0.9982, 0.0566], ["Ga", 0.6662, 0.1662, 0.0585], ["Ga", 0.8359, 0.5033, 0.0572], ["Ga", 0.9999, 0.8336, 0.057], ["Ga", 0.0024, 0.3346, 0.0576], ["N", 0.0, 0.5, 0.0711], ["N", 0.1667, 0.8333, 0.0711], ["N", 0.0, 0.0, 0.0711], ["N", 0.1667, 0.3333, 0.0711], ["N", 0.3333, 0.6667, 0.0711], ["N", 0.3333, 0.1667, 0.0711], ["N", 0.5, 0.5, 0.0711], ["N", 0.6667, 0.8333, 0.0711], ["N", 0.5, 0.0, 0.0711], ["N", 0.6667, 0.3333, 0.0711], ["N", 0.8333, 0.6667, 0.0711], ["N", 0.8333, 0.1667, 0.0711], ["Ga", 0.0, 0.5, 0.1141], ["Ga", 0.1667, 0.8333, 0.1141], ["Ga", 0.0, 0.0, 0.1141], ["Ga", 0.1667, 0.3333, 0.1141], ["Ga", 0.3333, 0.6667, 0.1141], ["Ga", 0.3333, 0.1667, 0.1141], ["Ga", 0.5, 0.5, 0.1141], ["Ga", 0.6667, 0.8333, 0.1141], ["Ga", 0.5, 0.0, 0.1141], ["Ga", 0.6667, 0.3333, 0.1141], ["Ga", 0.8333, 0.6667, 0.1141], ["Ga", 0.8333, 0.1667, 0.1141], ["N", 0.1667, 0.6667, 0.1282], ["N", 0.3333, 1.0, 0.1282], ["N", 0.1667, 0.1667, 0.1282], ["N", 0.3333, 0.5, 0.1282], ["N", 0.5, 0.8333, 0.1282], ["N", 0.5, 0.3333, 0.1282], ["N", 0.6667, 0.6667, 0.1282], ["N", 0.8333, 1.0, 0.1282], ["N", 0.6667, 0.1667, 0.1282], ["N", 0.8333, 0.5, 0.1282], ["N", 0.0, 0.8333, 0.1282], ["N", 1.0, 0.3333, 0.1282], ["Ga", 0.1667, 0.6667, 0.1712], ["Ga", 0.3333, 1.0, 0.1712], ["Ga", 0.1667, 0.1667, 0.1712], ["Ga", 0.3333, 0.5, 0.1712], ["Ga", 0.5, 0.8333, 0.1712], ["Ga", 0.5, 0.3333, 0.1712], ["Ga", 0.6667, 0.6667, 0.1712], ["Ga", 0.8333, 1.0, 0.1712], ["Ga", 0.6667, 0.1667, 0.1712], ["Ga", 0.8333, 0.5, 0.1712], ["Ga", 0.0, 0.8333, 0.1712], ["Ga", 1.0, 0.3333, 0.1712], ["N", 0.0, 0.5, 0.1853], ["N", 0.1667, 0.8333, 0.1853], ["N", 0.0, 0.0, 0.1853], ["N", 0.1667, 0.3333, 0.1853], ["N", 0.3333, 0.6667, 0.1853], ["N", 0.3333, 0.1667, 0.1853], ["N", 0.5, 0.5, 0.1853], ["N", 0.6667, 0.8333, 0.1853], ["N", 0.5, 0.0, 0.1853], ["N", 0.6667, 0.3333, 0.1853], ["N", 0.8333, 0.6667, 0.1853], ["N", 0.8333, 0.1667, 0.1853], ["Ga", 0.0, 0.5, 0.2283], ["Ga", 0.1667, 0.8333, 0.2283], ["Ga", 0.0, 0.0, 0.2283], ["Ga", 0.1667, 0.3333, 0.2283], ["Ga", 0.3333, 0.6667, 0.2283], ["Ga", 0.3333, 0.1667, 0.2283], ["Ga", 0.5, 0.5, 0.2283], ["Ga", 0.6667, 0.8333, 0.2283], ["Ga", 0.5, 0.0, 0.2283], ["Ga", 0.6667, 0.3333, 0.2283], ["Ga", 0.8333, 0.6667, 0.2283], ["Ga", 0.8333, 0.1667, 0.2283], ["N", 0.1667, 0.6667, 0.2424], ["N", 0.3333, 1.0, 0.2424], ["N", 0.1667, 0.1667, 0.2424], ["N", 0.3333, 0.5, 0.2424], ["N", 0.5, 0.8333, 0.2424], ["N", 0.5, 0.3333, 0.2424], ["N", 0.6667, 0.6667, 0.2424], ["N", 0.8333, 1.0, 0.2424], ["N", 0.6667, 0.1667, 0.2424], ["N", 0.8333, 0.5, 0.2424], ["N", 0.0, 0.8333, 0.2424], ["N", 1.0, 0.3333, 0.2424], ["H", 0.3333, 1.0, 0.2648], ["H", 0.1667, 0.1667, 0.2648], ["H", 0.3333, 0.5, 0.2648], ["H", 0.5, 0.8333, 0.2648], ["H", 0.6667, 0.6667, 0.2648], ["H", 0.6667, 0.1667, 0.2648], ["H", 0.8333, 0.5, 0.2648], ["H", 0.0, 0.8333, 0.2648], ["H", 1.0, 0.3333, 0.2648], ["O", 0.041, 0.5326, 0.6542], ["Ta", 0.4939, 0.1336, 0.7782], ["Ta", 0.5231, 0.4319, 0.8637], ["O", 0.6943, 0.4518, 0.8511], ["Ta", 0.5751, 0.9217, 0.7457], ["O", 0.8203, 0.1441, 0.6582], ["O", 0.2614, 0.5893, 0.8292], ["O", 0.1926, 0.691, 0.7052], ["O", 0.4653, 0.0116, 0.8212], ["Ta", 0.1035, 0.7414, 0.8836], ["O", 0.2809, 0.9808, 0.7126], ["O", 0.8344, 0.6912, 0.9588], ["O", 0.4137, 0.9456, 0.7569], ["O", 0.0259, 0.2922, 0.8924], ["O", 0.781, 0.8374, 0.8272], ["Ta", 0.0081, 0.8304, 0.9376], ["O", 0.5149, 0.4337, 0.9057], ["Ta", 0.2995, 0.9792, 0.6734], ["O", 0.8863, 0.2748, 0.7508], ["O", 0.0572, 0.923, 0.7578], ["O", 0.1613, 0.3483, 0.6566], ["Ta", 0.6843, 0.4855, 0.6774], ["O", 0.5164, 0.2589, 0.7496], ["Ta", 0.8518, 0.1479, 0.7784], ["O", 0.4554, 0.9768, 0.6579], ["O", 0.1698, 0.6152, 0.8937], ["O", 0.1585, 0.9049, 0.9044], ["O", 0.9725, 0.755, 0.856], ["O", 0.2397, 0.2084, 0.7338], ["Ho", 0.4534, 0.0586, 0.8701], ["O", 0.9293, 0.1177, 0.7073], ["Ta", 0.0809, 0.5581, 0.7983], ["O", 0.1366, 0.4279, 0.7881], ["O", 0.0156, 0.9804, 0.959], ["O", 0.3036, 0.0855, 0.7884], ["O", 0.5662, 0.0167, 0.9631], ["Ho", 0.3631, 0.6329, 0.8778], ["O", 0.7664, 0.828, 0.7029], ["O", 0.3358, 0.4858, 0.7066], ["O", 0.2235, 0.7546, 0.7946], ["O", 0.5334, 0.7558, 0.9088], ["Ta", 0.3427, 0.3527, 0.9349], ["Ho", 0.8304, 0.2492, 0.7042], ["O", 0.9803, 0.0245, 0.8684], ["Ta", 0.8517, 0.82, 0.8659], ["O", 0.6477, 0.0886, 0.7756], ["Ta", 0.2662, 0.4161, 0.8165], ["Ta", 0.491, 0.8529, 0.9386], ["O", 0.6458, 0.0352, 0.7136], ["O", 0.3091, 0.1366, 0.6565], ["O", 0.3494, 0.2155, 0.9596], ["O", 0.5123, 0.7851, 0.8435], ["Ta", 0.3859, 0.8194, 0.8207], ["O", 0.6648, 0.8522, 0.6552], ["Ta", 0.0107, 0.6143, 0.6899], ["Ho", 0.5417, 0.6839, 0.6876], ["O", 0.9824, 0.9885, 0.6556], ["Ta", 0.8442, 0.9924, 0.6776], ["O", 0.842, 0.6329, 0.6582], ["Ho", 0.8357, 0.7891, 0.7428], ["Ho", 0.4303, 0.4029, 0.7409], ["O", 0.2324, 0.2129, 0.9048], ["Ta", 0.169, 0.1154, 0.7677], ["O", 0.3216, 0.3425, 0.785], ["O", 0.1841, 0.3411, 0.9592], ["O", 0.0378, 0.44, 0.7038], ["O", 0.501, 0.5025, 0.9593], ["O", 0.1244, 0.2503, 0.8323], ["O", 0.6402, 0.8175, 0.9587], ["O", 0.9675, 0.6538, 0.9122], ["O", 0.6135, 0.5322, 0.7115], ["O", 0.5003, 0.7459, 0.7298], ["Ta", 0.7563, 0.3261, 0.8342], ["O", 0.7582, 0.9484, 0.7619], ["O", 0.6693, 0.6597, 0.8736], ["O", 0.3099, 0.4922, 0.9164], ["O", 0.8453, 0.2303, 0.8144], ["O", 0.3207, 0.4167, 0.8614], ["O", 0.551, 0.5246, 0.6557], ["O", 0.3456, 0.6455, 0.6585], ["O", 0.3359, 0.7107, 0.9593], ["Ta", 0.1161, 0.2147, 0.8746], ["O", 0.1417, 0.8169, 0.6573], ["O", 0.4296, 0.2407, 0.8602], ["O", 0.1325, 0.8087, 0.9617], ["O", 0.0099, 0.5893, 0.7655], ["O", 0.9476, 0.4976, 0.829], ["O", 0.9643, 0.437, 0.9618], ["O", 0.6648, 0.6628, 0.7755], ["O", 0.6755, 0.1993, 0.864], ["O", 0.6319, 0.3206, 0.6566], ["O", 0.4417, 0.9359, 0.9088], ["Ho", 0.6539, 0.6639, 0.9265], ["O", 0.2835, 0.825, 0.8565], ["O", 0.8188, 0.4538, 0.6994], ["Ta", 0.2043, 0.4923, 0.6825], ["Ta", 0.6092, 0.7194, 0.8086], ["O", 0.9735, 0.7274, 0.7157], ["O", 0.494, 0.5343, 0.8241], ["O", 0.8637, 0.8307, 0.9085], ["Ho", 0.1766, 0.8093, 0.7453], ["Ho", 0.0996, 0.4518, 0.9279], ["O", 0.0185, 0.1327, 0.7814], ["O", 0.6229, 0.2801, 0.8049], ["O", 0.4996, 0.7877, 0.7891]]}, "definitions": "The barrier for holes is the channel's valence edge less the insulator's, and that for electrons is the insulator's conduction edge less the channel's. By our own rule, the glass's valence edge passes over one filled level for every 20 anions, which in oxides usually puts it 0.2 to 0.7 eV under the highest, and with nitrogen can put it further. Its conduction edge passes over up to as many empty levels that are spread over fewer than ten atoms.", "run_times": ["r²SCAN and HSE06 on the channel's crystal in our DFT code (4 atoms): 11 s on 16 vCPUs (Intel Xeon).", "melt, quench and vibrations of the glass with PET-MAD, 6 runs (96 atoms): 1,197 to 1,975 s each on 4 vCPUs (AMD EPYC).", "r²SCAN relaxation of the glass in our DFT code, 6 runs (96 atoms): 202 to 640 s each on 16 vCPUs (AMD EPYC, Intel Xeon).", "levels of the glass in our DFT code, once with HSE06 and twice with dielectric-dependent PBE0, 6 runs (96 atoms): 179 to 404 s each on 16 vCPUs (AMD EPYC, Intel Xeon).", "melt and quench of the insulator on the channel with PET-MAD, 10 runs (273 atoms): 1,028 to 1,624 s each on 16 vCPUs (AMD EPYC).", "r²SCAN relaxation of the stack in our DFT code, 10 runs (363 atoms): 304 to 874 s each on 16 vCPUs (AMD EPYC, Intel Xeon)."]}